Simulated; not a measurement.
{"material": "amorphous SiO₂/largely crystalline HfO₂ with an oxide layer of 75% Ta and 25% Al", "family": "dipole layers between amorphous silica and largely crystalline hafnia", "design": {"dopant": "Al", "codopant": "Ta", "share": 75}, "added_cations_1e14_per_cm2": {"Al": 1.81, "Ta": 5.44}, "method": "Learned potentials made this structure. NEP89 quenched the two films, and PET-MAD relaxed them, and then, with every mass set to 25 u, melted the middle of the stack at 5000 K, held it at 3200 K for 4.5 ps, cooled it to 1400 K in 9 ps and then to 100 K, and relaxed it. r²SCAN at 500 eV (PAW, Γ point, dipole correction) then relaxed it for up to 12 steps, towards 0.12 eV/Å. Atoms tagged 0 stayed where the potentials put them, and those tagged 2 moved as one body. The undoped stacks' and crystalline oxides' values were calculated beforehand in the DFT code, with the same PAW files. A threshold shift is the vacuum step of a blank, which is the same stack with a layer of HfO₂, less this stack's.", "check_against_measurements": "This method missed its check: for six elements, differences between mean shifts were 0.32 V off, where 0.25 was allowed and predicting no change gives 0.44. That supports a large change's direction, and not its size. The other quantities are unchecked. Measured with Al alone, in other stacks: +40 mV for each 10¹⁴/cm² (Suarez-Segovia et al., IEEE Electron Device Letters), and +0.12 V for 0.56 nm of its oxide (Zheng et al., IEEE Transactions on Electron Devices, 2022).", "limits": "There is no silicon channel, gate metal or fixed charge, and the layer was put at the interface by hand. The potentials have no explicit long-range electrostatics. PET-MAD's energies favour large dipoles more than r²SCAN's do, so it probably exaggerates differences between layers. The slab's free faces can set its gap. The melt's height is fixed by an assumed volume for each oxide, which the added thickness mostly repeats.", "note": "This is one small glass. Its step scatters from glass to glass by 0.6 to 1.2 V, depending on the layer, so only the mean of many is a prediction. A state's shares are as the DFT code divides it among the atoms, and another division would give other shares.", "zero_of_the_shifts": "The blank only adds HfO₂ to HfO₂, which should shift nothing, yet its vacuum step lies 0.26 ± 0.05 V from that of the stack with no layer, for an unknown cause. So the zero of these shifts is unsure by about that much, and those from the blank were mostly more negative than the measured ones.", "threshold_shift_of_all_cells_V": {"mean": 0.017, "standard_error": 0.079, "cells": 126, "mean_from_the_stack_with_no_layer": 0.278}, "r2SCAN": {"vacuum_step_hafnia_less_silica_eV": 0.531, "slab_gap_eV": 2.404, "highest_filled_state_shares": {"Si": 0.0, "O": 0.95, "Hf": 0.05, "Al": 0.0, "Ta": 0.0}, "lowest_empty_state_shares": {"Si": 0.46, "O": 0.54, "Hf": 0.0, "Al": 0.0, "Ta": 0.0}, "threshold_shift_V": -2.463, "largest_force_left_eV_per_angstrom": 0.331, "dopants": {"Al": {"effective_coordination_number": 3.94, "oxygen_bond_angstrom": 1.752, "share_of_its_oxygens_on_Si": 0.14, "share_of_its_oxygens_on_Hf": 0.57}, "Ta": {"effective_coordination_number": 4.64, "oxygen_bond_angstrom": 1.917, "share_of_its_oxygens_on_Si": 0.29, "share_of_its_oxygens_on_Hf": 0.5}}, "Si_O_Si_bridges": 43, "oxygens_on_one_Si": 9, "O_O_bonds": 0}, "structure_from_the_learned_potentials": {"cell_angstrom": [10.5, 10.5, 30.0], "elements": "Si O O O O Si Si O O O Si O Si O O Si Si O Si Si O O O O O O O Si O O Si O O O O O O O Si O Si Si O O Si O Si O O O O Si O O O O Si O O O Si O O Si O O Si O O Si Si Si O Hf Hf O O O O O O O O Hf O Hf O O O O O Hf O Hf O Hf O O O O O Hf Hf O O Hf Hf O O O O O Hf Hf O O O O Hf Hf O O O O Hf Hf O O O O Hf Hf O O Hf Hf O Hf Hf O O O Hf O O Al O O O O O O O Ta O O Ta O Ta Al O Ta Ta O O Ta O O O O", "tags": "00000101101101110010101010110010110000110110010101101101111000011010010022122212111111222121212112212111221211122211112212211211122222211221221111111111111111111111111111", "positions_angstrom": [[2.89, 8.423, 6.06], [7.888, 6.806, 6.408], [8.286, 2.009, 7.387], [9.665, 8.575, 5.912], [4.387, 8.602, 5.485], [0.387, 3.772, 11.663], [6.776, 9.222, 8.942], [10.227, 1.496, 13.804], [5.254, 0.585, 14.6], [8.072, 8.752, 8.078], [10.263, 8.611, 11.458], [10.214, 7.395, 10.326], [1.938, 3.24, 7.127], [7.219, 0.165, 9.508], [8.047, 6.107, 13.657], [9.321, 6.028, 10.121], [1.843, 8.073, 8.601], [3.144, 2.26, 6.648], [7.845, 7.119, 12.43], [1.388, 6.0, 6.602], [5.992, 2.082, 10.841], [4.971, 0.527, 5.895], [1.186, 8.727, 12.222], [1.742, 9.541, 5.703], [10.413, 4.115, 13.126], [8.966, 5.626, 8.597], [8.006, 6.257, 11.042], [0.27, 4.546, 14.687], [0.643, 9.047, 8.06], [0.4, 2.81, 6.823], [9.961, 1.131, 10.485], [2.182, 4.626, 6.364], [3.335, 8.689, 15.18], [9.444, 4.752, 15.623], [7.006, 9.18, 5.65], [5.868, 2.868, 6.339], [1.496, 6.551, 8.133], [10.315, 5.756, 6.304], [2.658, 8.12, 11.803], [6.126, 8.379, 10.139], [8.16, 8.385, 6.484], [7.062, 0.866, 10.956], [0.462, 2.225, 11.176], [10.125, 0.452, 6.432], [8.85, 5.644, 6.973], [4.286, 3.72, 9.969], [0.329, 9.528, 6.522], [2.381, 7.939, 10.148], [4.987, 1.571, 8.399], [10.112, 4.696, 10.611], [4.062, 8.999, 11.788], [9.874, 1.693, 7.404], [10.117, 10.06, 10.757], [6.414, 10.279, 11.945], [2.157, 7.042, 5.625], [6.356, 7.736, 12.586], [5.669, 8.859, 11.652], [2.02, 4.185, 11.375], [9.002, 8.274, 12.421], [5.635, 9.435, 7.815], [4.702, 1.822, 6.806], [6.578, 3.609, 8.701], [3.113, 8.473, 7.677], [8.783, 1.652, 14.504], [4.58, 3.12, 16.576], [1.97, 3.516, 8.712], [2.734, 3.802, 10.045], [10.328, 1.296, 8.889], [8.047, 4.34, 6.509], [5.498, 2.701, 9.465], [7.188, 3.207, 7.231], [5.518, 9.542, 6.201], [3.526, 2.092, 22.688], [0.025, 0.622, 24.081], [1.853, 7.114, 18.853], [7.021, 2.092, 22.692], [5.27, 4.58, 24.457], [5.276, 7.021, 24.508], [4.888, 0.475, 19.811], [5.277, 9.829, 24.454], [7.17, 1.227, 19.459], [6.714, 8.645, 18.796], [8.736, 9.159, 20.769], [3.451, 9.782, 20.405], [1.273, 1.35, 17.249], [0.214, 4.747, 20.406], [0.022, 4.62, 22.5], [0.02, 7.343, 22.695], [0.031, 9.871, 22.496], [8.865, 3.79, 20.918], [1.778, 9.826, 24.451], [5.216, 7.205, 19.195], [3.523, 4.621, 22.502], [3.732, 4.438, 20.174], [0.023, 2.095, 22.694], [6.998, 4.342, 20.209], [1.68, 8.526, 20.833], [3.524, 7.341, 22.698], [8.771, 4.58, 24.456], [5.8, 6.778, 17.313], [7.028, 7.339, 22.689], [1.433, 2.155, 19.069], [8.964, 5.238, 17.805], [2.038, 5.805, 20.375], [1.778, 1.768, 24.504], [3.526, 0.622, 24.079], [5.202, 1.914, 18.291], [8.77, 7.024, 24.515], [6.764, 1.354, 16.937], [0.339, 9.891, 15.608], [8.216, 3.496, 18.469], [3.53, 9.866, 22.497], [7.024, 5.873, 24.084], [8.772, 3.21, 22.983], [5.636, 4.016, 18.578], [5.26, 8.638, 20.892], [3.519, 8.345, 18.946], [10.422, 6.236, 18.961], [7.022, 0.624, 24.083], [8.773, 8.46, 22.98], [3.354, 2.776, 18.96], [1.771, 4.576, 24.456], [8.778, 9.832, 24.448], [5.318, 5.778, 20.539], [8.566, 1.576, 18.027], [1.773, 8.457, 22.98], [4.072, 0.477, 17.25], [1.901, 0.544, 20.254], [1.687, 3.356, 20.847], [5.271, 1.773, 24.51], [5.273, 3.212, 22.982], [5.276, 8.458, 22.981], [1.767, 7.018, 24.51], [7.024, 9.869, 22.499], [0.019, 5.872, 24.086], [6.845, 9.946, 20.307], [2.481, 0.949, 14.632], [1.774, 3.21, 22.98], [3.521, 5.871, 24.087], [0.579, 8.884, 18.606], [8.772, 1.772, 24.51], [7.025, 4.617, 22.501], [0.087, 9.889, 20.356], [3.662, 5.745, 18.417], [5.671, 4.813, 14.749], [7.054, 8.048, 17.138], [2.888, 7.045, 12.992], [7.955, 0.324, 14.414], [5.298, 3.255, 20.917], [1.406, 7.402, 16.69], [7.893, 2.957, 14.056], [9.344, 1.897, 16.064], [1.165, 3.36, 15.297], [5.078, 4.858, 16.77], [8.521, 1.543, 11.147], [10.038, 1.105, 19.446], [10.153, 8.794, 16.935], [6.357, 9.098, 16.009], [7.49, 4.666, 14.745], [6.694, 0.197, 15.571], [3.567, 5.781, 15.761], [0.842, 1.437, 15.442], [3.824, 10.478, 15.507], [8.904, 10.005, 17.524], [8.748, 7.392, 16.853], [2.477, 6.985, 15.021], [0.943, 5.979, 14.49], [0.258, 3.761, 18.632], [7.698, 5.923, 19.194], [7.191, 4.859, 16.605]]}, "structure_after_r2SCAN": {"cell_angstrom": [10.5, 10.5, 30.0], "elements": "Si O O O O Si Si O O O Si O Si O O Si Si O Si Si O O O O O O O Si O O Si O O O O O O O Si O Si Si O O Si O Si O O O O Si O O O O Si O O O Si O O Si O O Si O O Si Si Si O Hf Hf O O O O O O O O Hf O Hf O O O O O Hf O Hf O Hf O O O O O Hf Hf O O Hf Hf O O O O O Hf Hf O O O O Hf Hf O O O O Hf Hf O O O O Hf Hf O O Hf Hf O Hf Hf O O O Hf O O Al O O O O O O O Ta O O Ta O Ta Al O Ta Ta O O Ta O O O O", "tags": "00000101101101110010101010110010110000110110010101101101111000011010010022122212111111222121212112212111221211122211112212211211122222211221221111111111111111111111111111", "positions_angstrom": [[2.89, 8.423, 6.06], [7.888, 6.806, 6.408], [8.286, 2.009, 7.387], [9.665, 8.575, 5.912], [4.387, 8.602, 5.485], [0.43, 3.71, 11.605], [6.776, 9.222, 8.942], [10.541, 1.154, 13.547], [5.54, 0.519, 14.397], [8.072, 8.752, 8.078], [10.347, 8.556, 11.478], [10.29, 7.346, 10.323], [1.938, 3.24, 7.127], [7.228, 0.167, 9.485], [8.16, 5.972, 13.596], [9.363, 6.002, 10.119], [1.843, 8.073, 8.601], [3.144, 2.26, 6.648], [7.922, 7.047, 12.441], [1.388, 6.0, 6.602], [6.066, 2.068, 10.835], [4.971, 0.527, 5.895], [1.278, 8.648, 12.225], [1.742, 9.541, 5.703], [10.41, 3.901, 13.068], [8.966, 5.626, 8.597], [8.041, 6.245, 11.009], [0.483, 4.26, 14.59], [0.643, 9.047, 8.06], [0.4, 2.81, 6.823], [10.041, 1.069, 10.488], [2.182, 4.626, 6.364], [3.681, 8.339, 14.943], [9.671, 4.51, 15.518], [7.006, 9.18, 5.65], [5.868, 2.868, 6.339], [1.496, 6.551, 8.133], [10.315, 5.756, 6.304], [2.737, 8.048, 11.754], [6.163, 8.345, 10.126], [8.16, 8.385, 6.484], [7.124, 0.839, 10.953], [0.578, 2.183, 11.076], [10.125, 0.452, 6.432], [8.85, 5.644, 6.973], [4.288, 3.666, 9.96], [0.329, 9.528, 6.522], [2.429, 7.966, 10.105], [4.987, 1.571, 8.399], [10.125, 4.645, 10.578], [4.131, 8.951, 11.779], [9.874, 1.693, 7.404], [10.219, 9.997, 10.741], [6.49, 10.228, 11.91], [2.157, 7.042, 5.625], [6.443, 7.697, 12.59], [5.737, 8.808, 11.657], [2.035, 4.202, 11.362], [9.085, 8.199, 12.426], [5.635, 9.435, 7.815], [4.702, 1.822, 6.806], [6.578, 3.609, 8.701], [3.113, 8.473, 7.677], [9.13, 1.345, 14.306], [4.806, 2.768, 16.328], [1.97, 3.516, 8.712], [2.744, 3.789, 10.046], [10.328, 1.296, 8.889], [8.047, 4.34, 6.509], [5.521, 2.682, 9.478], [7.188, 3.207, 7.231], [5.518, 9.542, 6.201], [3.835, 1.613, 22.37], [0.334, 0.143, 23.763], [2.102, 6.779, 18.618], [7.33, 1.613, 22.374], [5.579, 4.1, 24.139], [5.585, 6.542, 24.19], [5.258, 0.063, 19.595], [5.586, 9.35, 24.136], [7.555, 0.908, 19.201], [6.961, 8.382, 18.422], [9.034, 8.707, 20.439], [3.824, 9.305, 20.087], [1.615, 0.869, 16.963], [0.469, 4.186, 20.022], [0.331, 4.141, 22.182], [0.329, 6.864, 22.377], [0.339, 9.392, 22.178], [9.13, 3.347, 20.613], [2.087, 9.347, 24.134], [5.642, 6.742, 18.921], [3.832, 4.142, 22.184], [3.994, 4.024, 19.912], [0.332, 1.616, 22.376], [7.246, 3.991, 19.968], [1.988, 8.031, 20.479], [3.832, 6.862, 22.38], [9.08, 4.1, 24.138], [6.007, 6.52, 16.911], [7.337, 6.86, 22.371], [1.855, 1.628, 18.796], [8.999, 5.175, 17.512], [2.273, 5.326, 19.972], [2.086, 1.289, 24.186], [3.835, 0.143, 23.761], [5.563, 1.571, 18.124], [9.078, 6.545, 24.197], [7.151, 1.191, 16.733], [0.587, 9.548, 15.286], [8.541, 3.378, 18.211], [3.838, 9.387, 22.179], [7.333, 5.394, 23.766], [9.081, 2.73, 22.665], [5.96, 3.646, 18.308], [5.624, 8.175, 20.558], [3.838, 7.874, 18.64], [10.601, 5.729, 18.624], [7.331, 0.145, 23.765], [9.082, 7.98, 22.662], [3.712, 2.362, 18.707], [2.08, 4.097, 24.138], [9.086, 9.353, 24.13], [5.533, 5.352, 20.331], [8.997, 1.43, 17.852], [2.082, 7.978, 22.662], [4.394, 0.151, 17.084], [2.25, 0.027, 19.973], [2.019, 2.887, 20.55], [5.58, 1.294, 24.192], [5.581, 2.733, 22.664], [5.585, 7.978, 22.663], [2.076, 6.539, 24.192], [7.333, 9.39, 22.181], [0.328, 5.393, 23.768], [7.182, 9.579, 19.998], [2.851, 0.506, 14.444], [2.083, 2.731, 22.662], [3.829, 5.392, 23.77], [0.753, 8.448, 18.329], [9.08, 1.293, 24.192], [7.334, 4.138, 22.183], [0.378, 9.453, 20.077], [4.045, 5.276, 18.109], [5.874, 4.396, 14.367], [7.124, 7.861, 16.742], [2.994, 6.83, 12.75], [8.277, 0.018, 14.236], [5.631, 2.794, 20.575], [1.661, 7.086, 16.453], [8.174, 2.612, 13.874], [9.717, 1.593, 15.84], [1.427, 3.034, 15.04], [5.252, 4.492, 16.532], [8.6, 1.476, 11.137], [10.375, 0.677, 19.221], [10.344, 8.536, 16.635], [6.386, 9.047, 15.741], [7.665, 4.34, 14.481], [6.973, 0.123, 15.344], [3.792, 5.43, 15.474], [1.221, 1.076, 15.166], [4.28, 10.106, 15.344], [9.216, 9.811, 17.249], [8.84, 7.221, 16.494], [2.709, 6.7, 14.835], [1.198, 5.652, 14.283], [0.586, 3.095, 18.372], [7.698, 5.741, 18.958], [7.316, 4.512, 16.308]]}, "run_times": ["melt and quench of 2 cells with the learned potential PET-MAD, 64 runs (170 atoms): 2,696 to 5,265 s each on 4 vCPUs (AMD EPYC, Intel Xeon).", "r²SCAN relaxation, 128 runs (170 atoms): 122 to 1,030 s each on 16 vCPUs (AMD EPYC, Intel Xeon).", "HSE06 single point, 4 runs (170 atoms): 577 to 1,175 s each on 16 vCPUs (Intel Xeon)."]}